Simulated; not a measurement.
{"formula": "Mg8RhPd2", "space_group": "Immm", "property": "optical response and colour of a metal", "method": {"name": "r²SCAN", "program": "dft", "known_error": "In our tests on 21 metals, its reflectance near 633 nm missed the measured one by 4 percentage points in the median, but by 19 to 28 in copper, TiN and AuAl₂, and in an earlier test by 38 in VN."}, "notes": ["The spectrum is that of independent particles, without local fields or spin–orbit coupling. The free electrons' damping isn't calculated, but taken as 0.1 eV. The transitions between bands are smeared by 0.1 eV, and their lifetimes, which would smooth peaks and dips, are left out.", "A reflectance is a flat surface's at normal incidence, and the colour is that of its mirror reflection in daylight. They and ε are means over polarisations. The film is free-standing and has that mean ε, and the sunlight is AM1.5G. The sphere is far smaller than the wavelength, and a value for a range is a mean over photon energy. The dip is the lowest clear local minimum from 390 to 750 nm, and its place is only rough.", "The lowest plasmon is taken as the first energy at which ε₁ rises through zero with an ε₂ under 2, or under 5 if that zero is sharp. The strongest peak of energy loss can lie far higher. Over 8 eV ε₁ often grazes zero, so the plasmon can be many eV wide, and another zero could have counted. Its energy hasn't been tested against measurement."], "structure": {"cell": {"a": 4.391, "b": 7.397, "c": 12.302}, "sites": [["Mg", "4g", 0, 0.3093, 0], ["Mg", "4i", 0, 0, 0.1392], ["Mg", "8l", 0, 0.2196, 0.3449], ["Rh", "2b", 0, 0.5, 0.5], ["Pd", "4j", 0.5, 0, 0.3018]], "relaxed_in": "r²SCAN", "starting_structure": "a calculated one from the Alexandria database"}, "values": {"unscreened_plasma_energy_of_free_electrons_eV": 5.49, "least_unscreened_plasma_energy_over_polarisations_eV": 4.46, "polarisation_of_plasmon_and_onset": "along a", "lowest_plasmon_eV": 12.26, "interband_onset_eV": null, "reflectance_percent": {"450 nm": 58, "550 nm": 57, "633 nm": 67, "650 nm": 69}, "permittivity_at_633_nm": {"ε1": -9.7, "ε2": 12}, "dip_in_reflectance": {"wavelength_nm": 480, "reflectance_percent": 53}, "interband_ε2": {"0.5 eV": 53, "0.75 eV": 36, "1 eV": 38, "1.25 eV": 27, "1.5 eV": 18, "2 eV": 11, "3 eV": 8.9, "5 eV": 3.4}, "plasmonic_quality_−ε1/ε2_at_633_nm": 0.83, "colour_CIELAB": {"L*": 81, "a*": 7, "b*": 2, "C*": 7}, "sunlight_absorbed_by_an_opaque_piece_percent": 30, "daylight_through_a_10_nm_film_percent": 35, "width_of_hyperbolic_range_eV": 0.0, "absorption_of_a_small_sphere_in_water_um2_per_um3": {"400 to 700 nm": 22, "700 to 1350 nm": 3.8}, "mean_interband_ε2_from_800_to_2500_nm": 33}, "ground_state": {"method": "r²SCAN", "program": "dft", "energy_above_hull_meV_per_atom": 23, "magnetic_order": "none"}, "notes_on_the_results": {"notes": ["The free electrons' plasma energy is 5.49 eV (6.0 along a, 5.9 along b and 4.5 along c). The plasmon is given for light polarised along a, where the crystal conducts best. With the transitions between bands, the lowest plasmon lies at 12.26 eV, where that polarisation's ε₁ rises through zero and ε₂, with the free electrons' part, is 0.74.", "For light polarised along a, the ε₂ of the transitions between bands is already over 1 at 0.3 eV, the lowest energy that is looked at, so no onset is given. A clear window, in which it stays under 1 just above the plasmon, is looked for only where the plasmon lies under 5 eV.", "At 633 nm, by axis, ε is −11 + 8.2i along a, −9.5 + 10i along b and −8.3 + 17i along c. Depending on the polarisation, it reflects 73% along a, 67% along b and 62% along c, a contrast of 11 points.", "The absorption of a small sphere of it in water has no strong, clear peak between 0.5 and 5 eV, but rises to 153 μm² per μm³ by 5 eV. The sphere's plasmon needs ε₁ near −3.5 and a small ε₂.", "From 0.79 eV to 0.91 eV, ε₁ is negative for one polarisation and positive for another. But to count as hyperbolic it has to be larger in size than ε₂ in both, and no such range is 0.05 eV wide. Within that stretch it comes nearest at 0.84 eV, where ε is −58 + 45i along a, −50 + 35i along b and 4.4 + 48i along c."]}, "run_times": {"this_property": ["r²SCAN single point with independent-particle optics (11 atoms, 300 k-points, 150-point k-mesh for the optics, 143 bands, k·p interpolation between the k-points): 1.9 min on 4 vCPUs (AMD EPYC)."]}}